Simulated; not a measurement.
{"property": "adsorption energy", "adsorbate": "SiH3(NMe2)", "adsorbate_name": "(dimethylamino)silane", "adsorbate_formula": "C2H9NSi", "surface": "bare θ-TaN(0001), ending in Ta", "series": ["Adsorption of the dimethylaminosilanes on bare θ-TaN(0001), ending in Ta, changing the number of amino groups", "Adsorption of the monoaminosilanes on bare θ-TaN(0001), ending in Ta, changing the amino group", "Adsorption of SiH3(NMe2) on the bare close-packed faces of TiN, TaN and WC, changing the compound"], "definition": "The energy of the slab with one adsorbate, less those of the relaxed clean slab and the free adsorbate, so that a negative one means binding. It has no zero-point, thermal or spin–orbit term.", "method": "Plane-wave PAW DFT, with a dipole correction and Gaussian smearing of 0.2 eV, extrapolated to none. r²SCAN+rVV10 relaxed the slabs at a cutoff of 570 eV with a shifted 2×2 mesh, and their energies are single points with a shifted 3×3 mesh. rev-vdW-DF2 and vdW-DF2 each relaxed the lowest structure and its references again, with no search of its own (so a looser form may be lower in it) and with the slab scaled to its own lattice, at 510 eV (570 for vdW-DF2). The free adsorbate is in a box, at Γ with 0.01 eV of smearing, relaxed from a conformer that the learned potential OrbMol chose. The DFT code's cutoffs are the middle of a smooth edge, and its single points have its search for lower electronic states. The slab's runs have no spin.", "slab": "The slab was cut from the bulk crystal, with 7 atomic layers, and Ta outermost on both sides. The lowest 3 are held at the bulk's places. Its cell has 48 Ta and 36 N, and one adsorbate on one side, which is 1.12 per nm².", "search": "The learned potential PET-MAD with D3 and another learned potential proposed poses from 240 starts and 48 further moves. DFT took a few steps in 10 trials, and went on to relax 6. The search was for the whole molecule, and didn't look for its reactions, whose products may lie much lower. Starts were put in contact, so a barrier may lie between the gas and a structure here.", "known_errors": "Against 5 measured energies of small molecules on RuO₂, IrO₂ and TiN, r²SCAN+rVV10 failed our check. It missed them by 0.47 eV on average (41% of their mean), mostly binding too strongly. The other methods' errors in the energies were 31% in rev-vdW-DF2, 17% in vdW-DF2 and 36% in RPBE. None of those adsorbates had Si. Against the RPA on its own structures, on Cu, Ru, Mo and TiN, r²SCAN+rVV10 bound molecules more strongly by 0.42 eV on average (44%, in 38 cases), and atoms and radicals by 0.45 eV (12%, in 17). rev-vdW-DF2 did so by 21% and 13%. In 70 random cases, two searches that were at least as thorough as this one differed by over 0.05 eV in five (by up to 1.2 eV, or about 50%), and in a sixth only one of them found a minimum with the molecule whole. So a lower structure is missed in a few per cent or more. In 25 cases, 1.3 to 2 times the area moved the energy by 0.02 eV on average (1%), and 0.19 at most. On ten metallic faces two more held layers moved CO's and O's energies by 0.06 eV on average (2%), and by 0.13 at most.", "notes": ["θ-TaN has the structure of WC, and isn't the usual hexagonal phase, ε. Barrier films are mostly cubic or amorphous.", "The energies here count from a higher, metastable form."], "adsorption_energy_eV": {"r²SCAN+rVV10": -3.96, "rev-vdW-DF2": -3.51, "vdW-DF2": -2.4}, "agreement": "The 3 functionals agree on the sign. They span 1.56 eV, or 39% of r²SCAN+rVV10's value.", "lower_product_from_another_start": {"about": "So in r²SCAN+rVV10 the whole adsorbate is at best metastable. The barrier to this wasn't calculated and may be high, and other products may lie lower.", "binding": "It is split into SiH2 (bonded to the surface's Ta), H (bonded to the surface's Ta) and C2H6N (bonded to the surface's Ta). Within the adsorbate 1 Si–H and 1 Si–N bonds opened.", "energy_from_the_same_zero_eV": {"r²SCAN+rVV10": -5.35, "rev-vdW-DF2": -4.71, "vdW-DF2": -3.45}}, "log10_of_the_desorption_rate_per_s": {"about": "Only an estimate, which takes the binding energy for the barrier. Its prefactor of 1e16 per second is assumed, and could be off by two or three powers of ten. Each 0.1 eV of error in the energy is about another, and r²SCAN+rVV10 mostly binds too strongly, so the true rate is probably higher, and may lie outside the range. A reaction may come first.", "150 °C": {"r²SCAN+rVV10": -31, "range_over_the_functionals": [-31, -13]}, "300 °C": {"r²SCAN+rVV10": -19, "range_over_the_functionals": [-19, -5]}}, "in_r²SCAN+rVV10": {"geometry": {"about": "A bond here is a distance within 0.4 Å of the sum of two covalent radii, or 0.3 Å with H.", "binding": "Its Si is bonded to 2 Ta of the surface; 2 of its H are each bonded to 1 Ta of the surface; its N is bonded to 1 Ta of the surface.", "bonds_to_the_surface": {"adsorbate Si (which had bonds to 3 H and 1 N) to surface Ta (which had 3 N among its neighbours)": {"ang": [2.58, 2.58], "bond_index_ICOBI": [0.46, 0.46]}, "adsorbate H (which had bonds to 1 Si) to surface Ta (which had 3 N among its neighbours)": {"ang": [1.88, 1.88], "bond_index_ICOBI": [0.34, 0.34]}, "adsorbate N (which had bonds to 2 C and 1 Si) to surface Ta (which had 3 N among its neighbours)": {"ang": [2.31], "bond_index_ICOBI": [0.45]}}, "height_of_its_lowest_Si_over_the_outermost_Ta_ang": 2.06, "its_most_changed_bonds_free_and_adsorbed_ang": {"Si–H": [[1.483, 1.722], [1.483, 1.72], [1.496, 1.492]], "Si–N": [[1.717, 1.848]], "C–N": [[1.45, 1.478], [1.45, 1.478]]}, "angles_free_and_adsorbed_deg": {"at its bonded N": [[112.9, 120.3, 120.3], [106.7, 113.7, 113.8]]}, "largest_move_in_the_slab_but_for_H_ang": {"Ta": 0.12}, "shortest_distance_to_its_periodic_images_ang": 5.9}, "parts_of_the_energy_eV": {"straining_the_slab": 0.16, "straining_the_adsorbate": 2.13, "between_its_periodic_images_without_the_slab": 0.0, "joining_the_two_in_those_shapes": -6.25}, "rVV10's_term_within_the_whole_eV": -0.56, "bader_charges_e": {"net_on_the_adsorbate's_atoms": -0.94, "at_its_closest_bonds_before_and_after": {"adsorbate Si (which had bonds to 3 H and 1 N)": [2.9, 1.76], "adsorbate H (which had bonds to 1 Si)": [-0.7, -0.62], "adsorbate N (which had bonds to 2 C and 1 Si)": [-1.54, -1.47], "surface Ta (which had 3 N among its neighbours)": [0.79, 1.0]}}, "dipole_of_the_free_adsorbate_debye": 1.03, "work_function_clean_and_covered_eV": [5.23, 4.25], "d_band_centre_of_the_clean_site_from_the_fermi_level_eV": {"Ta": 1.42}, "structure": {"about": "In Å, from the slab's nearest atom, with z along the outward normal.", "cell_ang": [[10.15, 0.0, 0.0], [-5.075, 8.79, 0.0], [0.0, 0.0, 30.0]], "adsorbate": ["Si 0.44 -1.49 2.05", "H 0.37 -3.20 1.83", "H 0.37 0.22 1.83", "H -0.17 -1.49 3.41", "C 2.73 -0.30 3.11", "N 2.26 -1.49 2.37", "C 2.73 -2.67 3.12", "H 3.83 -0.28 3.11", "H 2.37 -0.33 4.14", "H 2.37 0.62 2.65", "H 3.83 -2.70 3.12", "H 2.37 -2.63 4.15", "H 2.37 -3.60 2.66"], "nearest_atoms_of_the_slab": ["Ta 0.00 0.00 0.00", "Ta 0.00 -2.99 0.00", "Ta 2.61 -1.50 0.09", "Ta 2.57 1.46 -0.02", "Ta 2.57 -4.45 -0.02", "Ta 0.00 2.93 -0.02", "Ta 0.01 -5.92 -0.02", "Ta 5.11 -0.03 -0.03", "Ta 5.11 -2.97 -0.03", "N 0.87 -1.49 -1.46", "N 0.86 1.45 -1.49", "N 0.87 -4.44 -1.48", "Ta -2.52 -1.50 -0.03", "Ta -2.54 1.44 -0.02", "Ta -2.54 -4.43 -0.02"]}}, "as_the_other_functionals_relaxed_it": {"rev-vdW-DF2": {"lattice_longer_by_percent": 0.3, "bond_from_its_Si_to_Ta_ang": 2.58}, "vdW-DF2": {"lattice_longer_by_percent": 2.7, "bond_from_its_Si_to_Ta_ang": 2.63}}, "orbital_levels_from_the_vacuum_eV": {"about": "An empty level within 1.2 eV of the vacuum is left out.", "r²SCAN+rVV10": {"free_adsorbate": {"highest_filled": -5.36}}}, "runs_below": "They are those on the slab with its adsorbate, and any that ran out of memory. The references' had like inputs, and are left out with their warnings. The first steps were stopped after six on purpose, which the DFT code can call a failure.", "run_times": ["relaxations with a learned potential, and not DFT (97 atoms): 31 s on one shared H100.", "search for poses with the learned potential PET-MAD-S 1.6.0 and D3 (97 atoms): 659 s on 16 vCPUs (Intel Xeon).", "r²SCAN+rVV10 first steps from several poses in the DFT code, 3 runs (97 atoms): 635 to 978 s each on 8 vCPUs (AMD EPYC).", "r²SCAN+rVV10 relaxation, 5 runs (97 atoms): 95 to 702 s each on 8 vCPUs (AMD EPYC, Intel Xeon).", "run in the DFT code that needed more memory, 3 runs: 608 to 762 s each on 8 vCPUs (AMD EPYC).", "r²SCAN+rVV10 single point, 2 runs (97 atoms): 439 to 1,349 s each on 16 vCPUs (AMD EPYC, Intel Xeon).", "r²SCAN+rVV10 single point, 2 runs (97 atoms): 615 to 859 s each on 8 vCPUs (AMD EPYC).", "rev-vdW-DF2 relaxation, 2 runs (97 atoms): 235 to 387 s each on 8 vCPUs (AMD EPYC).", "rev-vdW-DF2 single point, 2 runs (97 atoms): 162 to 330 s each on 8 vCPUs (AMD EPYC, Intel Xeon).", "vdW-DF2 relaxation, 2 runs (97 atoms): 338 to 452 s each on 8 vCPUs (AMD EPYC).", "vdW-DF2 single point, 2 runs (97 atoms): 265 to 416 s each on 8 vCPUs (AMD EPYC, Intel Xeon)."]}